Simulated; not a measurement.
{"formula": "Nd2Zr2O7", "space_group": "Fd-3m", "property": "sound speeds, the Debye temperature, and rough estimates of the thermal conductivity", "method": {"name": "Christoffel's equation for sound, starting from the crystal as relaxed in vdW-DF2", "program": "VASP 6.6.1", "run_in": "vdW-DF2", "by_quantity": ["Debye temperature, longitudinal speed of sound, transverse speed of sound: vdW-DF2, from the elastic constants"], "in_general": "The elastic constants, from strained cells in the ground state's own method, give the speeds and the Debye temperature. Cahill's model gives the conductivity of a glass, and Slack's formula a rough one for the crystal, with no scattering calculated and the anharmonicity guessed from Poisson's ratio. In our test on 51 measured crystals, with r²SCAN's elastic constants, Slack's was typically off by a factor of 2.6, either way. The ground state's own program gives the stresses. Our own scripts fit the elastic constants to them, and apply the published formulas.", "caveats": ["Our PAW files hold the 4f electrons of Nd in the core, as those of a trivalent ion, so its 4f moments and levels are left out unless a method treats that shell by name."]}, "values": {"longitudinal_sound_speed_of_a_polycrystal_in_km/s": 6.67, "shear_sound_speed_of_a_polycrystal_in_km/s": 3.77, "Debye_mean_of_the_sound_speeds_in_km/s": 4.19, "highest_sound_speed_in_any_direction_in_km/s": 6.68, "lowest_sound_speed_in_any_direction_in_km/s": 3.76, "acoustic_impedance_of_a_polycrystal_in_MRayl": 39.5, "Debye_temperature_from_the_elastic_constants_in_K": 507, "least_lattice_thermal_conductivity_at_300_K_by_Cahill's_model_in_W/(m_K)": 1.1, "lattice_thermal_conductivity_at_300_K_by_Slack's_formula_in_W/(m_K)": 9.1}, "structure": {"origin_choice": 2, "cell": {"a": 10.933}, "sites": [["Nd", "16c", 0, 0, 0], ["Zr", "16d", 0.5, 0.5, 0.5], ["O", "8a", 0.125, 0.125, 0.125], ["O", "48f", 0.4168, 0.125, 0.125]], "relaxed_in": "vdW-DF2", "starting_structure": "a measured one from the Crystallography Open Database"}, "notes_on_the_results": {"notes": ["Sound, from the elastic constants by VASP's vdW-DF2: in a polycrystal 6.67 km/s lengthwise and 3.77 in shear, from a bulk modulus of 152 GPa, a shear modulus of 84.0 GPa and a density of 5.93 g/cm³. Its acoustic impedance is 39.5 MRayl.", "The three waves' speeds in km/s are 6.68, 3.76 and 3.76 along a. Over all directions they range from 3.76 to 6.68.", "Debye temperature: 507 K, from a mean speed of 4.19 km/s, which is over the single crystal's directions and weights the slowest waves most.", "Cahill's model gives 1.10 W/(m K) at 300 K for the conductivity that its lattice would have as a glass, which is roughly the least that it could have.", "Slack's formula gives 9.1 W/(m K) at 300 K, for 22 atoms in the primitive cell and a Grüneisen parameter of 1.58, which is only guessed from Poisson's ratio, 0.27. No scattering of phonons was calculated."]}, "run_times": {"this_calculation": ["The learned potential PET-OMat, finite-difference Hessian to precondition DFT's relaxation, 2 runs (22 atoms): 12 to 13 s each on 4 vCPUs (AMD EPYC).", "VASP, vdW-DF2 relaxation in a fixed cell for the elastic constants, 2 runs (22 atoms, 4×4×4 k-mesh, 3 steps): 4.2 to 8.4 min each on 32 vCPUs (AMD EPYC).", "Together these used 6.8 vCPU-hours."]}}